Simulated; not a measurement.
{"formula": "Ni3Pt", "space_group": "Pm-3m", "property": "vacancy", "of": {"defect": "Ni vacancy", "charge": 0}, "method": {"name": "r²SCAN supercell, relaxed in a fixed cell", "program": "dft", "known_error": "In 25 pure metals the vacancy's energy was 0.3 eV from the measured one on average and up to 1.1 eV off; no alloy or metallic compound was checked, and of magnetic compounds only two oxides, whose O vacancies were 0.3 and 0.9 eV too high."}, "notes": ["It is in a ferromagnetic supercell of 64 atoms that repeats every 10.2 Å.", "In the compound the chemical potential of Ni is at most its element's, and wherever it is lower, the vacancy costs less by as much.", "The values leave out spin–orbit coupling.", "The remaining notes are on the crystal's structure and ground state.", "r²SCAN can give a metal moments that are too large, or that the real one lacks, and can choose the wrong order."], "structure": {"cell": {"a": 3.623}, "sites": [["Ni", "3c", 0, 0.5, 0.5], ["Pt", "1a", 0, 0, 0]], "relaxed_in": "r²SCAN", "starting_structure": "a calculated one from the Materials Project"}, "values": {"formation_energy_with_its_atom_put_in_its_element_eV": 1.27, "the_same_with_no_atom_moved_eV": 1.32, "element_as": "ferromagnetic fcc Ni (space group Fm-3m)", "change_of_net_moment_muB": -0.6}, "ground_state": {"method": "r²SCAN", "program": "dft", "energy_above_hull_meV_per_atom": 0, "magnetic_order": "ferromagnetic"}, "notes_on_the_results": {"notes": ["Relaxing moves the nearest atoms: 8 Ni by 0.02 Å inwards on average; 4 Pt by 0.03 Å inwards on average.", "A learned potential (PET-OMat) gave DFT its first guess, and found no other low minimum by pushing the atoms around this vacancy."]}, "run_times": {"this_property": ["The learned potential PET-OMat, relaxations of a supercell with a vacancy (63 atoms, 1 defect position): 23 s on 16 vCPUs (Intel Xeon).", "r²SCAN relaxation in a fixed cell, 2 runs (3×3×3 k-mesh, spin-polarised, 4 steps): 69 s (63 atoms) and 98 s (64 atoms) on 16 vCPUs (AMD EPYC).", "r²SCAN single point, 2 runs (4 atoms, spin-polarised): 6 s (432 k-points) and 12 s (3,456 k-points) on 4 vCPUs (AMD EPYC).", "r²SCAN single point, 2 runs (63 atoms, spin-polarised): 68 s (3×3×3 k-mesh) and 5.2 min (6×6×6 k-mesh) on 16 vCPUs (AMD EPYC).", "Together these used 2.6 vCPU-hours.", "Its runs, timed or not, include those on the perfect crystal, but not any shared ones behind its element's energy."]}}